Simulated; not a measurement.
{"formula": "MgNiIrAl", "space_group": "F-43m", "property": "optical response and colour of a metal", "method": {"name": "r²SCAN", "program": "dft", "known_error": "In our tests on 21 metals, its reflectance near 633 nm missed the measured one by 4 percentage points in the median, but by 19 to 28 in copper, TiN and AuAl₂, and in an earlier test by 38 in VN."}, "notes": ["The spectrum is that of independent particles, without local fields or spin–orbit coupling. The free electrons' damping isn't calculated, but taken as 0.1 eV. The transitions between bands are smeared by 0.1 eV, and their lifetimes, which would smooth peaks and dips, are left out.", "A reflectance is a flat surface's at normal incidence, and the colour is that of its mirror reflection in daylight. They and ε are means over polarisations. The film is free-standing and has that mean ε, and the sunlight is AM1.5G. The sphere is far smaller than the wavelength, and a value for a range is a mean over photon energy.", "These are the figures of the magnetic order that is given, and can change much with that order. The plasma energy and colour can be far off if the moments are false. Its magnetic order, with its orbitals, has less symmetry than the structure, and so adds to any difference between polarisations. Domains, or warmth, would average that part out.", "The lowest plasmon is taken as the first energy at which ε₁ rises through zero with an ε₂ under 2, or under 5 if that zero is sharp. The strongest peak of energy loss can lie far higher. Over 8 eV ε₁ often grazes zero, so the plasmon can be many eV wide, and another zero could have counted. Its energy hasn't been tested against measurement."], "caution": "The crystal's structure or ground state is in some doubt; see the notes after the results.", "values": {"unscreened_plasma_energy_of_free_electrons_eV": 4.68, "least_unscreened_plasma_energy_over_polarisations_eV": 4.16, "polarisation_of_plasmon_and_onset": "in the direction in which the crystal conducts best", "lowest_plasmon_eV": 18.56, "interband_onset_eV": null, "reflectance_percent": {"450 nm": 50, "550 nm": 55, "633 nm": 62, "650 nm": 63}, "permittivity_at_633_nm": {"ε1": -8.0, "ε2": 15}, "interband_ε2": {"0.5 eV": 105, "0.75 eV": 41, "1 eV": 35, "1.25 eV": 24, "1.5 eV": 20, "2 eV": 14, "3 eV": 9.2, "5 eV": 6.9}, "plasmonic_quality_−ε1/ε2_at_633_nm": 0.53, "colour_CIELAB": {"L*": 80, "a*": 2, "b*": 6, "C*": 6}, "sunlight_absorbed_by_an_opaque_piece_percent": 36, "daylight_through_a_10_nm_film_percent": 31, "absorption_of_a_small_sphere_in_water_um2_per_um3": {"400 to 700 nm": 22, "700 to 1350 nm": 5.2}, "mean_interband_ε2_from_800_to_2500_nm": 37}, "structure": {"cell": {"a": 5.975}, "sites": [["Mg", "4a", 0, 0, 0], ["Ni", "4c", 0.25, 0.25, 0.25], ["Ir", "4d", 0.75, 0.75, 0.75], ["Al", "4b", 0.5, 0.5, 0.5]], "relaxed_in": "r²SCAN", "starting_structure": "a calculated one from the Alexandria database"}, "ground_state": {"method": "r²SCAN", "program": "dft", "energy_above_hull_meV_per_atom": 21, "magnetic_order": "antiferromagnetic", "kind_of_order_is_decided_in_this_method": false}, "notes_on_the_results": {"notes": ["The free electrons' plasma energy is 4.68 eV (4.9 nearly perpendicular to the bc plane, 4.9 at 8° from b and 4.2 along c). The plasmon is given for light polarised in the direction in which the crystal conducts best. That polarisation's ε₁ first rises through zero at 4.01 eV, but with an ε₂ of 6.8 that is too damped to count as a plasmon. The lowest zero that is sharp, or has little loss, is the plasmon at 18.56 eV.", "For light polarised in the direction in which the crystal conducts best, the ε₂ of the transitions between bands is already over 1 at 0.3 eV, the lowest energy that is looked at, so no onset is given. A clear window, in which it stays under 1 just above the plasmon, is looked for only where the plasmon lies under 5 eV.", "The absorption of a small sphere of it in water has no strong, clear peak between 0.5 and 5 eV, but rises to 56 μm² per μm³ by 5 eV. The sphere's plasmon needs ε₁ near −3.5 and a small ε₂.", "The remaining notes are on the crystal's structure and ground state.", "The magnetic order is undecided, since the lowest states are too close to rank with confidence. Only some starts reach its moments, and DFT often gives such a metal moments that the real one lacks, so this one's may not be real.", "In its magnetic order, a distortion strains the crystal by up to 0.3%, which is averaged out in the structure that is given."]}, "run_times": {"this_property": ["r²SCAN single point with independent-particle optics (8 atoms, 2,048 k-points, 104 bands, k·p interpolation between the k-points, spin-polarised): 87 s on 16 vCPUs (AMD EPYC)."]}}